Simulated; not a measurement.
{"formula": "Cd3Te2Se", "space_group": "Cc", "property": "point defect", "of": {"defect": "N on Te's site", "site": ["Te", "4a", 0.3844, 0.2533, 0.6368]}, "method": {"name": "r²SCAN+rVV10 supercell at one k-point, searched from several starting structures in PBEsol, corrected for its size, and set against HSE06's band edges", "program": "VASP 6.6.1, with our DFT code for the band edges and the permittivity, and pydefect 0.10.1 for the correction", "known_error": "Twenty-four acceptors' levels were 0.26 eV from measured ones on average, and mostly too deep; formation energies were 0.5 eV off for Schottky and Frenkel pairs, nearly all in halides, and a like calculation of neutral oxygen vacancies was 0.8 eV off."}, "notes": ["Charges from +1 to −1 were calculated, in a supercell of 48 atoms whose images lie 11.9 Å apart. There, at one mean-value k-point, away from Γ, VASP relaxed nine defect structures with PBEsol, and then, with r²SCAN+rVV10, the best at each charge that the defect held. A relaxation stops, often at its first step in the second functional, once it is predicted to gain under 4 meV more in the first or 8 meV in the second, and that gain is counted. One that runs out of steps may have up to 50 meV left. The size correction (after Kumagai and Oba) uses a static permittivity of 10.4. Of two sites it is on the one that is lowest at a charge of −1, by 0.00 eV in PBEsol. Its other charges were started only there, and on another site its levels may differ.", "N₂ is taken as no richer than at 1000 K and 1 bar, and all else is at 0 K.", "Only the nearest neighbours are listed, so longer bonds may be left out.", "The remaining notes are on the crystal's structure and ground state.", "Without spin–orbit coupling, a narrow gap in r²SCAN+rVV10 of a compound of Sb, Te, Hg or Tl can be too wide as well as too narrow.", "With spin–orbit coupling a gap in r²SCAN+rVV10 is usually too narrow, so it needn't be nearer the real one than the gap without."], "structure": {"cell": {"a": 7.808, "b": 13.531, "c": 7.801, "beta": 109.37}, "sites": [["Cd", "4a", 0, 0.0756, 0], ["Cd", "4a", 0.0038, 0.2404, 0.5182], ["Cd", "4a", 0.0236, 0.4164, 0.0196], ["Te", "4a", 0.3831, 0.0846, 0.1373], ["Te", "4a", 0.3844, 0.2533, 0.6368], ["Se", "4a", 0.3839, 0.42, 0.138]], "relaxed_in": "r²SCAN+rVV10", "starting_structure": "a calculated one from the Alexandria database"}, "values": {"host_band_gap_eV": 1.47, "stable_charges": [0, -1], "transition_levels": [{"charges": "0/-1", "above_valence_band_eV": 0.05, "below_conduction_band_eV": 1.42, "kind": "shallow acceptor"}], "formation_energy_with_fermi_level_at_valence_band_top_eV": {"0": 3.59, "-1": 3.65}, "formation_energy_with_fermi_level_in_mid_gap_eV": 2.91, "growth_for_these_energies": {"favours_the_defect": "most", "chemical_potentials_from_elements_at_0_K_eV": {"N": -1.03, "Te": -1.03}, "in_equilibrium_with": ["the phases into which the crystal would decompose, in its place", "elemental Cd", "N₂ gas at 1000 K and 1 bar", "solid CdTe from the Materials Project"]}}, "ground_state": {"method": "r²SCAN+rVV10", "program": "our DFT code", "energy_above_hull_meV_per_atom": 7, "magnetic_order": "none"}, "notes_on_the_results": {"notes": ["Aligned by the mean electrostatic potential, HSE06's valence-band top lies 0.23 eV below r²SCAN+rVV10's, and its conduction-band bottom 0.20 eV above r²SCAN+rVV10's, whose gap is 1.04 eV with the supercell's settings. These values leave out spin–orbit coupling, which narrows the ground state's gap by 0.21 eV. Unless it is said below, a deep level stays put while those edges move, so its depth changes by that edge's shift.", "The level (0/−1) is shallow: no deeper state of its hole was found by a search that began in PBEsol, and a hydrogen-like model with a calculated band mass of 0.42 free-electron masses binds it by roughly 0.053 eV.", "At a charge of −1, it has 4 Cd at 2.20 Å, where Te had 4 Cd at 2.81 Å.", "These energies put the crystal 7 meV per atom above its competing phases of other formulas, which is within the functional's error, so it is taken as level with them, which narrows the chemical potentials' range or fixes them."]}, "run_times": {"this_property": ["Our DFT code, r²SCAN single point, 2 runs (12 atoms): 49 s (3×3×3 k-mesh) and 52 s (108 k-points) on 4 vCPUs.", "Our DFT code, r²SCAN single point with band energies, 2 runs (12 atoms, 3×3×3 k-mesh): 15 s (bands at 5 k-points) and 65 s (bands at 80 k-points) on 4 vCPUs.", "Our DFT code, HSE06 single point (12 atoms, 36 k-points): 3.1 min on 16 vCPUs (AMD EPYC).", "Our DFT code, r²SCAN single point with band energies (12 atoms, 60 k-points, bands at 4 k-points): 60 s on 4 vCPUs (Intel Xeon Platinum 8259CL).", "Our DFT code, r²SCAN DFPT Γ-point phonons, permittivity and Born charges with their ground state (12 atoms, 4×4×4 k-mesh, 6×6×6 k-mesh for the density and further k-points of its own for the field's response): 17 s on one H100 GPU.", "pydefect, finite-size charge corrections, 8 runs: 2 s each on 4 vCPUs (Intel Xeon), summing to 16 s.", "Its runs, timed or not, include those on the perfect crystal, and any on an element, but not those behind its hull of competing phases."]}}